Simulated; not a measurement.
{"series": "exchange with a surface group, as the face changes (reaction: SiH₄(g) + H* → SiH₃* + H₂(g); crystal: 4H-SiC; cover of the other sites: H)", "what_changes": "the face", "about": "These values are gathered from the members' own records, and the series may have further members that aren't given here. A pair of members is compared in the methods that have both. The methods disagree on it if two put it in opposite orders, each by more than any stated margin, and it's otherwise too close to tell if one is within that margin. Signs are counted likewise. A percentage is null where the mean size is within the margin. Agreement between methods doesn't show that they're right.", "quantities": [{"quantity": "the barrier from the lowest earlier minimum on the surface to the saddle, in eV", "methods_and_checks": ["Plane-wave PAW DFT on slabs in the DFT code, with no zero-point terms. A learned potential proposed the structures, r²SCAN+rVV10 converged them, and any other method is a single point on those. This sort of step hasn't been checked against measurements. Where 17 of our saddles' energies from the gas were set against experiments, mostly for small molecules on silicon and metals, r²SCAN+rVV10 was off by 0.38 eV on average (70% of their mean size), and too low in 16. On the same structures the error was 0.30 eV (55%) in rev-vdW-DF2, 0.28 eV (51%) in RPBE. RPBE has no dispersion term, so can put a state that dispersion binds, as it does a large adsorbed molecule, far too high. The methods' agreement is therefore also counted without it. A value “on a cluster” is a hybrid's on the slab, corrected to the named method on a cluster that is cut from it, and so isn't independent of that hybrid's."], "members": [{"member": "(000-1) with bilayer steps, at a surface Si atom at a step's edge", "r²SCAN+rVV10": 2.32, "CCSD(T) on a cluster": 2.54, "HSE06-D3(BJ)": 2.36, "rev-vdW-DF2": 2.2, "RPBE": 2.23, "ωB97M-V": 2.48}, {"member": "(0001) with bilayer steps, at a surface C atom at a step's edge", "note": "Only a later part of the step has a saddle."}, {"member": "(0001), at a surface Si atom", "note": "Its own record lists a doubt.", "r²SCAN+rVV10": 2.37, "CCSD(T) on a cluster": 2.57, "HSE06-D3(BJ)": 2.41, "rev-vdW-DF2": 2.25, "RPBE": 2.26, "ωB97M-V": 2.51}], "agreement": {"margin": 0.03, "all methods but CCSD(T) on a cluster and RPBE": {"on_each_member's_sign": {"agree": 2, "disagree": 0}, "on_each_pair's_order": {"agree": 0, "disagree": 0, "too_close_to_tell": 1}}, "all methods": {"on_each_member's_sign": {"agree": 2, "disagree": 0}, "on_each_pair's_order": {"agree": 0, "disagree": 0, "too_close_to_tell": 1}}, "HSE06-D3(BJ) against r²SCAN+rVV10": {"on_each_member's_sign": {"agree": 2, "disagree": 0}, "on_each_pair's_order": {"agree": 1, "disagree": 0}, "mean_difference": 0.04, "mean_absolute_difference_as_percent_of_the_mean_size": 1.7, "mean_absolute_difference_in_changes_between_members_as_percent_of_their_mean_size": 0.0}, "rev-vdW-DF2 against r²SCAN+rVV10": {"on_each_member's_sign": {"agree": 2, "disagree": 0}, "on_each_pair's_order": {"agree": 1, "disagree": 0}, "mean_difference": -0.12, "mean_absolute_difference_as_percent_of_the_mean_size": 5.1, "mean_absolute_difference_in_changes_between_members_as_percent_of_their_mean_size": 0.0}, "ωB97M-V against r²SCAN+rVV10": {"on_each_member's_sign": {"agree": 2, "disagree": 0}, "on_each_pair's_order": {"agree": 0, "disagree": 0, "too_close_to_tell": 1}, "mean_difference": 0.15, "mean_absolute_difference_as_percent_of_the_mean_size": 6.4, "mean_absolute_difference_in_changes_between_members_as_percent_of_their_mean_size": 40.0}, "CCSD(T) on a cluster against r²SCAN+rVV10": {"on_each_member's_sign": {"agree": 2, "disagree": 0}, "on_each_pair's_order": {"agree": 0, "disagree": 0, "too_close_to_tell": 1}, "mean_difference": 0.21, "mean_absolute_difference_as_percent_of_the_mean_size": 9.0, "mean_absolute_difference_in_changes_between_members_as_percent_of_their_mean_size": 40.0}, "RPBE against r²SCAN+rVV10": {"on_each_member's_sign": {"agree": 2, "disagree": 0}, "on_each_pair's_order": {"agree": 0, "disagree": 0, "too_close_to_tell": 1}, "mean_difference": -0.1, "mean_absolute_difference_as_percent_of_the_mean_size": 4.3, "mean_absolute_difference_in_changes_between_members_as_percent_of_their_mean_size": 40.0}}}, {"quantity": "the largest rise on the whole way from the reactants to the products, any desorption included, in eV", "methods_and_checks": ["Plane-wave PAW DFT on slabs in the DFT code, with no zero-point terms. A learned potential proposed the structures, r²SCAN+rVV10 converged them, and any other method is a single point on those. This sort of step hasn't been checked against measurements. Where 17 of our saddles' energies from the gas were set against experiments, mostly for small molecules on silicon and metals, r²SCAN+rVV10 was off by 0.38 eV on average (70% of their mean size), and too low in 16. On the same structures the error was 0.30 eV (55%) in rev-vdW-DF2, 0.28 eV (51%) in RPBE. RPBE has no dispersion term, so can put a state that dispersion binds, as it does a large adsorbed molecule, far too high. The methods' agreement is therefore also counted without it. A value “on a cluster” is a hybrid's on the slab, corrected to the named method on a cluster that is cut from it, and so isn't independent of that hybrid's."], "members": [{"member": "(000-1) with bilayer steps, at a surface Si atom at a step's edge", "r²SCAN+rVV10": 2.32, "CCSD(T) on a cluster": 2.54, "HSE06-D3(BJ)": 2.36, "rev-vdW-DF2": 2.2, "RPBE": 2.35, "ωB97M-V": 2.48}, {"member": "(0001) with bilayer steps, at a surface C atom at a step's edge", "note": "Only a later part of the step has a saddle."}, {"member": "(0001), at a surface Si atom", "note": "Its own record lists a doubt.", "r²SCAN+rVV10": 2.37, "CCSD(T) on a cluster": 2.57, "HSE06-D3(BJ)": 2.41, "rev-vdW-DF2": 2.25, "RPBE": 2.32, "ωB97M-V": 2.51}], "agreement": {"margin": 0.03, "all methods but CCSD(T) on a cluster and RPBE": {"on_each_member's_sign": {"agree": 2, "disagree": 0}, "on_each_pair's_order": {"agree": 0, "disagree": 0, "too_close_to_tell": 1}}, "all methods": {"on_each_member's_sign": {"agree": 2, "disagree": 0}, "on_each_pair's_order": {"agree": 0, "disagree": 0, "too_close_to_tell": 1}}, "HSE06-D3(BJ) against r²SCAN+rVV10": {"on_each_member's_sign": {"agree": 2, "disagree": 0}, "on_each_pair's_order": {"agree": 1, "disagree": 0}, "mean_difference": 0.04, "mean_absolute_difference_as_percent_of_the_mean_size": 1.7, "mean_absolute_difference_in_changes_between_members_as_percent_of_their_mean_size": 0.0}, "rev-vdW-DF2 against r²SCAN+rVV10": {"on_each_member's_sign": {"agree": 2, "disagree": 0}, "on_each_pair's_order": {"agree": 1, "disagree": 0}, "mean_difference": -0.12, "mean_absolute_difference_as_percent_of_the_mean_size": 5.1, "mean_absolute_difference_in_changes_between_members_as_percent_of_their_mean_size": 0.0}, "ωB97M-V against r²SCAN+rVV10": {"on_each_member's_sign": {"agree": 2, "disagree": 0}, "on_each_pair's_order": {"agree": 0, "disagree": 0, "too_close_to_tell": 1}, "mean_difference": 0.15, "mean_absolute_difference_as_percent_of_the_mean_size": 6.4, "mean_absolute_difference_in_changes_between_members_as_percent_of_their_mean_size": 40.0}, "CCSD(T) on a cluster against r²SCAN+rVV10": {"on_each_member's_sign": {"agree": 2, "disagree": 0}, "on_each_pair's_order": {"agree": 0, "disagree": 0, "too_close_to_tell": 1}, "mean_difference": 0.21, "mean_absolute_difference_as_percent_of_the_mean_size": 9.0, "mean_absolute_difference_in_changes_between_members_as_percent_of_their_mean_size": 40.0}, "RPBE against r²SCAN+rVV10": {"on_each_member's_sign": {"agree": 2, "disagree": 0}, "on_each_pair's_order": {"agree": 0, "disagree": 0, "too_close_to_tell": 1}, "mean_difference": -0.01, "mean_absolute_difference_as_percent_of_the_mean_size": 1.7, "mean_absolute_difference_in_changes_between_members_as_percent_of_their_mean_size": 160.0}}}, {"quantity": "the saddle's energy from the gas, in eV", "methods_and_checks": ["Plane-wave PAW DFT on slabs in the DFT code, with no zero-point terms. A learned potential proposed the structures, r²SCAN+rVV10 converged them, and any other method is a single point on those. This sort of step hasn't been checked against measurements. Where 17 of our saddles' energies from the gas were set against experiments, mostly for small molecules on silicon and metals, r²SCAN+rVV10 was off by 0.38 eV on average (70% of their mean size), and too low in 16. On the same structures the error was 0.30 eV (55%) in rev-vdW-DF2, 0.28 eV (51%) in RPBE. RPBE has no dispersion term, so can put a state that dispersion binds, as it does a large adsorbed molecule, far too high. The methods' agreement is therefore also counted without it. A value “on a cluster” is a hybrid's on the slab, corrected to the named method on a cluster that is cut from it, and so isn't independent of that hybrid's."], "members": [{"member": "(000-1) with bilayer steps, at a surface Si atom at a step's edge", "r²SCAN+rVV10": 2.13, "CCSD(T) on a cluster": 2.29, "HSE06-D3(BJ)": 2.06, "rev-vdW-DF2": 1.99, "RPBE": 2.35, "ωB97M-V": 2.22}, {"member": "(0001) with bilayer steps, at a surface C atom at a step's edge", "note": "Only a later part of the step has a saddle."}, {"member": "(0001), at a surface Si atom", "note": "Its own record lists a doubt.", "r²SCAN+rVV10": 2.24, "CCSD(T) on a cluster": 2.4, "HSE06-D3(BJ)": 2.2, "rev-vdW-DF2": 2.11, "RPBE": 2.32, "ωB97M-V": 2.34}], "agreement": {"margin": 0.03, "all methods but CCSD(T) on a cluster and RPBE": {"on_each_member's_sign": {"agree": 2, "disagree": 0}, "on_each_pair's_order": {"agree": 1, "disagree": 0}}, "all methods": {"on_each_member's_sign": {"agree": 2, "disagree": 0}, "on_each_pair's_order": {"agree": 0, "disagree": 0, "too_close_to_tell": 1}}, "HSE06-D3(BJ) against r²SCAN+rVV10": {"on_each_member's_sign": {"agree": 2, "disagree": 0}, "on_each_pair's_order": {"agree": 1, "disagree": 0}, "mean_difference": -0.055, "mean_absolute_difference_as_percent_of_the_mean_size": 2.5, "mean_absolute_difference_in_changes_between_members_as_percent_of_their_mean_size": 27.3}, "rev-vdW-DF2 against r²SCAN+rVV10": {"on_each_member's_sign": {"agree": 2, "disagree": 0}, "on_each_pair's_order": {"agree": 1, "disagree": 0}, "mean_difference": -0.135, "mean_absolute_difference_as_percent_of_the_mean_size": 6.2, "mean_absolute_difference_in_changes_between_members_as_percent_of_their_mean_size": 9.1}, "ωB97M-V against r²SCAN+rVV10": {"on_each_member's_sign": {"agree": 2, "disagree": 0}, "on_each_pair's_order": {"agree": 1, "disagree": 0}, "mean_difference": 0.095, "mean_absolute_difference_as_percent_of_the_mean_size": 4.3, "mean_absolute_difference_in_changes_between_members_as_percent_of_their_mean_size": 9.1}, "CCSD(T) on a cluster against r²SCAN+rVV10": {"on_each_member's_sign": {"agree": 2, "disagree": 0}, "on_each_pair's_order": {"agree": 1, "disagree": 0}, "mean_difference": 0.16, "mean_absolute_difference_as_percent_of_the_mean_size": 7.3, "mean_absolute_difference_in_changes_between_members_as_percent_of_their_mean_size": 0.0}, "RPBE against r²SCAN+rVV10": {"on_each_member's_sign": {"agree": 2, "disagree": 0}, "on_each_pair's_order": {"agree": 0, "disagree": 0, "too_close_to_tell": 1}, "mean_difference": 0.15, "mean_absolute_difference_as_percent_of_the_mean_size": 6.9, "mean_absolute_difference_in_changes_between_members_as_percent_of_their_mean_size": 127.3}}}, {"quantity": "the adsorption energy, in eV", "methods_and_checks": ["Plane-wave PAW DFT on slabs in the DFT code, with no zero-point terms. A learned potential proposed the structures, r²SCAN+rVV10 converged them, and any other method is a single point on those. This sort of step hasn't been checked against measurements. Where 17 of our saddles' energies from the gas were set against experiments, mostly for small molecules on silicon and metals, r²SCAN+rVV10 was off by 0.38 eV on average (70% of their mean size), and too low in 16. On the same structures the error was 0.30 eV (55%) in rev-vdW-DF2, 0.28 eV (51%) in RPBE. RPBE has no dispersion term, so can put a state that dispersion binds, as it does a large adsorbed molecule, far too high. The methods' agreement is therefore also counted without it. A value “on a cluster” is a hybrid's on the slab, corrected to the named method on a cluster that is cut from it, and so isn't independent of that hybrid's."], "members": [{"member": "(000-1) with bilayer steps, at a surface Si atom at a step's edge", "r²SCAN+rVV10": -0.2, "CCSD(T) on a cluster": -0.25, "HSE06-D3(BJ)": -0.3, "rev-vdW-DF2": -0.21, "RPBE": 0.13, "ωB97M-V": -0.26}, {"member": "(0001) with bilayer steps, at a surface C atom at a step's edge", "note": "Its own record lists a doubt. Its path starts with one bond already parted, for which no saddle was located.", "r²SCAN+rVV10": -0.19, "CCSD(T) on a cluster": -0.25, "HSE06-D3(BJ)": -0.3, "rev-vdW-DF2": -0.21, "RPBE": 0.1, "ωB97M-V": -0.25}, {"member": "(0001), at a surface Si atom", "note": "Its own record lists a doubt.", "r²SCAN+rVV10": -0.13, "CCSD(T) on a cluster": -0.17, "HSE06-D3(BJ)": -0.21, "rev-vdW-DF2": -0.14, "RPBE": 0.06, "ωB97M-V": -0.17}], "agreement": {"margin": 0.03, "all methods but CCSD(T) on a cluster and RPBE": {"on_each_member's_sign": {"agree": 3, "disagree": 0}, "on_each_pair's_order": {"agree": 2, "disagree": 0, "too_close_to_tell": 1}}, "all methods": {"on_each_member's_sign": {"agree": 0, "disagree": 3}, "on_each_pair's_order": {"agree": 0, "disagree": 2, "too_close_to_tell": 1}}, "HSE06-D3(BJ) against r²SCAN+rVV10": {"on_each_member's_sign": {"agree": 3, "disagree": 0}, "on_each_pair's_order": {"agree": 2, "disagree": 0, "too_close_to_tell": 1}, "mean_difference": -0.0967, "mean_absolute_difference_as_percent_of_the_mean_size": 55.8, "mean_absolute_difference_in_changes_between_members_as_percent_of_their_mean_size": 42.9}, "rev-vdW-DF2 against r²SCAN+rVV10": {"on_each_member's_sign": {"agree": 3, "disagree": 0}, "on_each_pair's_order": {"agree": 2, "disagree": 0, "too_close_to_tell": 1}, "mean_difference": -0.0133, "mean_absolute_difference_as_percent_of_the_mean_size": 7.7, "mean_absolute_difference_in_changes_between_members_as_percent_of_their_mean_size": 14.3}, "ωB97M-V against r²SCAN+rVV10": {"on_each_member's_sign": {"agree": 3, "disagree": 0}, "on_each_pair's_order": {"agree": 2, "disagree": 0, "too_close_to_tell": 1}, "mean_difference": -0.0533, "mean_absolute_difference_as_percent_of_the_mean_size": 30.8, "mean_absolute_difference_in_changes_between_members_as_percent_of_their_mean_size": 28.6}, "CCSD(T) on a cluster against r²SCAN+rVV10": {"on_each_member's_sign": {"agree": 3, "disagree": 0}, "on_each_pair's_order": {"agree": 2, "disagree": 0, "too_close_to_tell": 1}, "mean_difference": -0.05, "mean_absolute_difference_as_percent_of_the_mean_size": 28.8, "mean_absolute_difference_in_changes_between_members_as_percent_of_their_mean_size": 28.6}, "RPBE against r²SCAN+rVV10": {"on_each_member's_sign": {"agree": 0, "disagree": 3}, "on_each_pair's_order": {"agree": 0, "disagree": 2, "too_close_to_tell": 1}, "mean_difference": 0.27, "mean_absolute_difference_as_percent_of_the_mean_size": 155.8, "mean_absolute_difference_in_changes_between_members_as_percent_of_their_mean_size": 200.0}}}, {"quantity": "the reaction energy, in eV", "methods_and_checks": ["Plane-wave PAW DFT on slabs in the DFT code, with no zero-point terms. A learned potential proposed the structures, r²SCAN+rVV10 converged them, and any other method is a single point on those. This sort of step hasn't been checked against measurements. Where 17 of our saddles' energies from the gas were set against experiments, mostly for small molecules on silicon and metals, r²SCAN+rVV10 was off by 0.38 eV on average (70% of their mean size), and too low in 16. On the same structures the error was 0.30 eV (55%) in rev-vdW-DF2, 0.28 eV (51%) in RPBE. RPBE has no dispersion term, so can put a state that dispersion binds, as it does a large adsorbed molecule, far too high. The methods' agreement is therefore also counted without it. A value “on a cluster” is a hybrid's on the slab, corrected to the named method on a cluster that is cut from it, and so isn't independent of that hybrid's."], "members": [{"member": "(000-1) with bilayer steps, at a surface Si atom at a step's edge", "r²SCAN+rVV10": 0.21, "CCSD(T) on a cluster": 0.22, "HSE06-D3(BJ)": 0.07, "rev-vdW-DF2": 0.16, "RPBE": 0.52, "ωB97M-V": 0.26}, {"member": "(0001) with bilayer steps, at a surface C atom at a step's edge", "note": "Its own record lists a doubt.", "r²SCAN+rVV10": 0.38, "CCSD(T) on a cluster": 0.33, "HSE06-D3(BJ)": 0.23, "rev-vdW-DF2": 0.35, "RPBE": 0.85, "ωB97M-V": 0.33}, {"member": "(0001), at a surface Si atom", "note": "Its own record lists a doubt.", "r²SCAN+rVV10": 0.17, "HSE06-D3(BJ)": 0.0, "rev-vdW-DF2": 0.11, "RPBE": 0.48, "ωB97M-V": 0.19}], "agreement": {"margin": 0.03, "all methods but CCSD(T) on a cluster and RPBE": {"on_each_member's_sign": {"agree": 2, "disagree": 0, "too_close_to_tell": 1}, "on_each_pair's_order": {"agree": 3, "disagree": 0}}, "all methods": {"on_each_member's_sign": {"agree": 2, "disagree": 0, "too_close_to_tell": 1}, "on_each_pair's_order": {"agree": 3, "disagree": 0}}, "HSE06-D3(BJ) against r²SCAN+rVV10": {"on_each_member's_sign": {"agree": 2, "disagree": 0, "too_close_to_tell": 1}, "on_each_pair's_order": {"agree": 3, "disagree": 0}, "mean_difference": -0.153, "mean_absolute_difference_as_percent_of_the_mean_size": 60.5, "mean_absolute_difference_in_changes_between_members_as_percent_of_their_mean_size": 14.3}, "rev-vdW-DF2 against r²SCAN+rVV10": {"on_each_member's_sign": {"agree": 3, "disagree": 0}, "on_each_pair's_order": {"agree": 3, "disagree": 0}, "mean_difference": -0.0467, "mean_absolute_difference_as_percent_of_the_mean_size": 18.4, "mean_absolute_difference_in_changes_between_members_as_percent_of_their_mean_size": 14.3}, "ωB97M-V against r²SCAN+rVV10": {"on_each_member's_sign": {"agree": 3, "disagree": 0}, "on_each_pair's_order": {"agree": 3, "disagree": 0}, "mean_difference": 0.00667, "mean_absolute_difference_as_percent_of_the_mean_size": 15.8, "mean_absolute_difference_in_changes_between_members_as_percent_of_their_mean_size": 47.6}, "RPBE against r²SCAN+rVV10": {"on_each_member's_sign": {"agree": 3, "disagree": 0}, "on_each_pair's_order": {"agree": 3, "disagree": 0}, "mean_difference": 0.363, "mean_absolute_difference_as_percent_of_the_mean_size": 143.4, "mean_absolute_difference_in_changes_between_members_as_percent_of_their_mean_size": 76.2}, "CCSD(T) on a cluster against r²SCAN+rVV10": {"on_each_member's_sign": {"agree": 2, "disagree": 0}, "on_each_pair's_order": {"agree": 1, "disagree": 0}, "mean_difference": -0.02, "mean_absolute_difference_as_percent_of_the_mean_size": 10.2, "mean_absolute_difference_in_changes_between_members_as_percent_of_their_mean_size": 35.3}}}]}